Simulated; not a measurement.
{"material": "Eu on AlN(10-10)", "family": "contacts to nitride semiconductors", "design": {"semiconductor": "AlN", "face": "(10-10)", "contact": "Eu"}, "name": "Eu on AlN(10-10)", "semiconductor": "AlN", "semiconductor_face": "(10-10)", "contact": "Eu", "contact_structure": "bcc", "contact_space_group": "Im-3m", "spin": "parallel moments", "terminating_element": null, "segregated_element": null, "method": "Periodic cells of alternating semiconductor and contact, each with two interfaces and its own orientation of the contact, which takes the strain. The learned potential PET-MAD chose each cell's endings and arrangement. Our DFT code then relaxed all but the semiconductor's middle in r²SCAN (PAW, 480 eV). A barrier joins r²SCAN's Fermi level to the bulk's HSE06 band edges through the electrostatic potential in that middle, with spin–orbit coupling in the valence edge. It and the interface energy are means of the cell's two interfaces. The interface energy is against the bulk semiconductor and the strained contact, whose strain energy is the learned potential's, at the chemical potentials given, which are in the middle of any range that is left free, and against the pure element for any added atoms. That with no reservoir has each cell at the potentials that favour it least, of those that the two crystals allow. A relaxation has settled once its forces are under 0.12 eV/Å and the next step promises under 0.03 eV, or once they are under 0.35 eV/Å and two steps have gained under 0.03 eV.", "check_against_measurements": {"summary": "This method failed its comparison with measurements on such contacts. Against published electron barriers of 13 contacts on GaN and AlN, it was 1.16 eV off (root mean square), though studies of n-type and p-type layers differ by more than that among themselves. Within one study, the difference between two contacts was 1.00 eV off, which is worse than the 0.42 eV of predicting none. AlGaN₂, BN, most compounds and interface energies are unchecked. That comparison came before the search was made to favour stoichiometric faces, and a rerun of most of its cases was still worse than predicting none. The calculated gaps of GaN and AlN are 3.15 and 5.61 eV, against a measured 3.43 (Liu et al., MRS Proceedings) and 6.02 (Physical Review B 82, 075208, 2010). So these values are this method's, and aren't known to be a real contact's.", "properties": {}}, "notes": ["with one cell, the barrier is that of the arrangement found, and another search could give a different one", "every interface is clean and at 0 K; the search lets the outer 3 to 4 Å of each crystal mix, which for a reactive metal can take up most or all of the contact, as that may be only 11 Å thick", "the search is short and can miss the lowest arrangement, and the barriers have no image lowering or band bending", "the k-mesh is shifted to leave out the zone's centre, so states at a band's very edge aren't sampled; a negative barrier means that the Fermi level lies in the band, and its size is rough", "VASP supplied the band edges' small steps from the k-mesh to the true extrema, and the spin–orbit shift", "the learned potential was given Sr in place of Eu", "in choosing the cells, any more or less N than a stoichiometric face has was priced at whichever end of the semiconductor's range of chemical potentials favours it least", "the learned potential has no spin; in r²SCAN the moments were set parallel and no other order was tried, though the real crystal may be antiferromagnetic or nonmagnetic"], "caution": "Some of these results are doubtful; see the notes after them.", "electron_barrier_eV": 2.65, "hole_barrier_eV": 2.96, "hse06_band_gap_eV": 5.61, "interface_energy_J_per_m2": 1.3, "interface_energy_with_no_reservoir_J_per_m2": 1.3, "values_are": "means over the cells", "cells_without_a_result": 0, "barrier_standard_error_eV": 0.27, "barrier_standard_error_is": "from the 0.27 eV by which such a contact's cells usually scatter", "chemical_potentials_against_the_elements_eV": {"Al": -1.63, "N": -1.63, "Eu": 0.0}, "cells": [{"contact_face": "(100)", "contact_strains_percent": [5.4, -1.2], "area_angstrom2": 61.8, "formula": "Al72Eu17N72", "electron_barrier_eV": 2.65, "hole_barrier_eV": 2.96, "interface_energy_J_per_m2": 1.3, "k_mesh": [4, 4, 1], "largest_force_eV_per_angstrom": 0.16, "relaxation_settled": false, "thickest_mixed_layer_angstrom": 0.0, "contact_atoms": 17, "contact_atoms_over_3.6_angstrom_from_the_semiconductors": 9, "structure_from_the_learned_potential": {"lattice_angstrom": [[-6.212, 0.0, 0.0], [-3.106, -9.947, 0.0], [-1.547, -2.484, 39.255]], "species": ["Eu", "Eu", "Eu", "Eu", "N", "N", "N", "N", "Al", "Al", "Al", "Al", "N", "N", "N", "Al", "Al", "N", "Al", "Al", "N", "N", "Al", "Al", "N", "Al", "N", "Al", "N", "N", "N", "N", "Al", "Al", "Al", "Al", "Al", "N", "Al", "N", "Al", "N", "Al", "N", "Al", "N", "Al", "N", "Al", "N", "Al", "N", "Al", "N", "Al", "N", "Al", "N", "Al", "N", "Al", "N", "Al", "N", "Al", "N", "Al", "N", "Al", "N", "Al", "N", "Al", "N", "Al", "N", "Al", "N", "Al", "N", "Al", "N", "Al", "N", "Al", "N", "Al", "N", "Al", "N", "Al", "N", "Al", "N", "Al", "N", "Al", "N", "Al", "N", "Al", "N", "Al", "N", "Al", "N", "Al", "N", "Al", "N", "Al", "N", "Al", "N", "Al", "N", "Al", "Al", "Al", "Al", "N", "N", "N", "N", "Al", "Al", "N", "N", "Al", "Al", "N", "N", "Al", "Al", "N", "Al", "N", "Al", "N", "N", "Al", "Al", "Al", "Al", "N", "N", "N", "N", "Eu", "Eu", "Eu", "Eu", "Eu", "Eu", "Eu", "Eu", "Eu", "Eu", "Eu", "Eu", "Eu"], "cartesian_positions_angstrom": [[-4.662, -1.482, -13.502], [-4.658, -7.977, -13.354], [-7.764, -6.706, -13.363], [-1.554, -2.794, -13.216], [-6.214, -6.894, -11.282], [-3.106, -6.895, -11.281], [-6.216, -1.918, -11.262], [-3.105, -1.918, -11.26], [-6.181, -5.018, -11.174], [-6.221, -0.047, -11.15], [-3.14, -5.019, -11.177], [-3.098, -0.046, -11.157], [-1.555, -4.372, -10.362], [-4.661, -9.331, -10.327], [-7.765, -9.372, -10.323], [-4.66, -2.492, -10.339], [-7.765, -7.472, -10.332], [-4.66, -4.391, -10.308], [-4.659, -7.422, -10.31], [-1.554, -2.46, -10.281], [-7.766, -6.867, -8.549], [-4.66, -1.902, -8.541], [-7.766, -4.974, -8.509], [-4.659, -0.008, -8.494], [-4.66, -6.862, -8.526], [-1.554, 0.014, -8.486], [-1.554, -1.881, -8.517], [-4.66, -4.967, -8.485], [-6.216, -9.347, -7.627], [-3.105, -9.347, -7.628], [-3.101, -4.374, -7.631], [-6.22, -4.374, -7.631], [-6.217, -7.449, -7.619], [-3.102, -7.45, -7.619], [-3.111, -2.477, -7.614], [-6.208, -2.477, -7.614], [-3.104, -4.962, -5.816], [-3.105, -6.859, -5.841], [-6.214, -4.962, -5.816], [-6.213, -6.859, -5.841], [-3.105, -9.935, -5.814], [-6.211, -1.885, -5.838], [-6.212, -9.935, -5.814], [-3.107, -1.885, -5.838], [-4.659, -7.446, -4.931], [-4.659, -9.345, -4.931], [-7.765, -7.446, -4.931], [-7.765, -9.345, -4.931], [-1.553, -2.472, -4.931], [-1.553, -4.371, -4.931], [-4.659, -2.472, -4.931], [-4.659, -4.371, -4.931], [-1.553, -4.959, -3.138], [-7.765, -6.858, -3.138], [-4.659, -4.959, -3.138], [-4.659, -6.858, -3.138], [-7.765, -9.932, -3.138], [-4.659, -1.885, -3.138], [-4.659, -9.932, -3.138], [-1.553, -1.885, -3.138], [-3.106, -7.446, -2.242], [-3.106, -9.345, -2.242], [-6.212, -7.446, -2.242], [-6.212, -9.345, -2.242], [-6.212, -2.472, -2.242], [-6.212, -4.371, -2.242], [-3.106, -2.472, -2.242], [-3.106, -4.371, -2.242], [-6.212, -4.959, -0.448], [-6.212, -6.858, -0.448], [-3.106, -4.959, -0.448], [-3.106, -6.858, -0.448], [-6.212, -9.932, -0.448], [-3.106, -1.885, -0.448], [-3.106, -9.932, -0.448], [-6.212, -1.885, -0.448], [-7.765, -7.446, 0.448], [-7.765, -9.345, 0.448], [-4.659, -7.446, 0.448], [-4.659, -9.345, 0.448], [-4.659, -2.472, 0.448], [-4.659, -4.371, 0.448], [-1.553, -2.472, 0.448], [-1.553, -4.371, 0.448], [-4.659, -4.959, 2.242], [-4.659, -6.858, 2.242], [-1.553, -4.959, 2.242], [-7.765, -6.858, 2.242], [-4.659, -9.932, 2.242], [-1.553, -1.885, 2.242], [-7.765, -9.932, 2.242], [-4.659, -1.885, 2.242], [-6.212, -7.446, 3.138], [-6.212, -9.345, 3.138], [-3.106, -7.446, 3.138], [-3.106, -9.345, 3.138], [-3.106, -2.472, 3.138], [-3.106, -4.371, 3.138], [-6.212, -2.472, 3.138], [-6.212, -4.371, 3.138], [-3.106, -4.959, 4.931], [-3.106, -6.858, 4.931], [-6.212, -4.959, 4.931], [-6.212, -6.858, 4.931], [-3.106, -9.932, 4.931], [-6.212, -1.885, 4.931], [-6.212, -9.932, 4.931], [-3.106, -1.885, 4.931], [-4.657, -7.447, 5.816], [-4.658, -9.345, 5.841], [-7.766, -7.447, 5.816], [-7.766, -9.345, 5.841], [-1.552, -2.474, 5.814], [-1.552, -4.371, 5.838], [-4.659, -2.474, 5.814], [-4.66, -4.372, 5.838], [-7.759, -4.962, 7.613], [-4.662, -4.962, 7.614], [-1.548, 0.012, 7.618], [-4.662, 0.012, 7.618], [-4.66, -1.886, 7.628], [-1.549, -1.886, 7.628], [-7.769, -6.86, 7.631], [-4.652, -6.86, 7.631], [-6.21, -7.453, 8.486], [-3.104, -2.472, 8.487], [-3.105, -4.367, 8.518], [-6.211, -9.347, 8.526], [-6.21, -2.494, 8.494], [-3.104, -7.458, 8.507], [-6.211, -4.388, 8.541], [-3.105, -9.352, 8.548], [-3.103, -4.948, 10.282], [-3.104, 0.037, 10.309], [-6.21, -6.878, 10.31], [-6.208, -0.013, 10.327], [-6.209, -1.911, 10.323], [-6.21, -4.98, 10.338], [-3.104, -1.872, 10.328], [-3.103, -6.858, 10.357], [-4.649, -2.533, 11.156], [-1.558, -2.531, 11.158], [-4.686, -7.506, 11.173], [-7.733, -7.505, 11.178], [-4.656, -4.406, 11.262], [-1.554, -4.405, 11.263], [-4.656, -9.383, 11.279], [-7.765, -9.383, 11.281], [-3.109, -5.281, 13.22], [-3.106, -9.213, 13.354], [-3.106, -0.509, 13.358], [-6.215, -3.99, 13.488], [-6.201, -7.226, 16.424], [-3.097, -3.711, 16.946], [-6.207, -0.747, 16.999], [-3.105, -7.201, 19.643], [-6.205, -4.103, 19.642], [-3.103, -0.374, 19.642], [-6.211, -0.75, 22.277], [-6.217, -7.222, 22.856], [-3.101, -3.706, 22.33]]}, "structure_relaxed_in_r2scan": {"lattice_angstrom": [[-6.212, 0.0, 0.0], [-3.106, -9.947, 0.0], [-1.596, -2.236, 36.314]], "species": ["Eu", "Eu", "Eu", "Eu", "N", "N", "N", "N", "Al", "Al", "Al", "Al", "N", "N", "N", "Al", "Al", "N", "Al", "Al", "N", "N", "Al", "Al", "N", "Al", "N", "Al", "N", "N", "N", "N", "Al", "Al", "Al", "Al", "Al", "N", "Al", "N", "Al", "N", "Al", "N", "Al", "N", "Al", "N", "Al", "N", "Al", "N", "Al", "N", "Al", "N", "Al", "N", "Al", "N", "Al", "N", "Al", "N", "Al", "N", "Al", "N", "Al", "N", "Al", "N", "Al", "N", "Al", "N", "Al", "N", "Al", "N", "Al", "N", "Al", "N", "Al", "N", "Al", "N", "Al", "N", "Al", "N", "Al", "N", "Al", "N", "Al", "N", "Al", "N", "Al", "N", "Al", "N", "Al", "N", "Al", "N", "Al", "N", "Al", "N", "Al", "N", "Al", "N", "Al", "Al", "Al", "Al", "N", "N", "N", "N", "Al", "Al", "N", "N", "Al", "Al", "N", "N", "Al", "Al", "N", "Al", "N", "Al", "N", "N", "Al", "Al", "Al", "Al", "N", "N", "N", "N", "Eu", "Eu", "Eu", "Eu", "Eu", "Eu", "Eu", "Eu", "Eu", "Eu", "Eu", "Eu", "Eu"], "cartesian_positions_angstrom": [[-4.657, -1.581, -13.334], [-4.659, -8.05, -13.301], [-7.767, -6.738, -13.278], [-1.553, -2.85, -13.151], [-6.218, -6.883, -11.252], [-3.1, -6.884, -11.251], [-6.209, -1.877, -11.225], [-3.11, -1.878, -11.226], [-6.165, -4.97, -11.304], [-6.205, 0.005, -11.194], [-3.155, -4.97, -11.306], [-3.113, 0.006, -11.198], [-1.554, -4.334, -10.387], [-4.66, -9.302, -10.34], [-7.764, -9.35, -10.283], [-4.659, -2.494, -10.325], [-7.765, -7.457, -10.318], [-4.66, -4.387, -10.308], [-4.659, -7.387, -10.311], [-1.554, -2.431, -10.279], [-7.765, -6.845, -8.528], [-4.659, -1.894, -8.514], [-7.765, -4.949, -8.572], [-4.659, -0.0, -8.508], [-4.659, -6.851, -8.505], [-1.554, 0.038, -8.523], [-1.553, -1.859, -8.498], [-4.659, -4.956, -8.523], [-6.213, -9.337, -7.621], [-3.106, -9.337, -7.622], [-3.097, -4.367, -7.634], [-6.221, -4.367, -7.634], [-6.218, -7.436, -7.626], [-3.1, -7.436, -7.626], [-3.108, -2.471, -7.621], [-6.21, -2.471, -7.621], [-3.103, -4.957, -5.839], [-3.105, -6.856, -5.826], [-6.215, -4.957, -5.839], [-6.213, -6.856, -5.826], [-3.107, -9.931, -5.831], [-6.212, -1.883, -5.825], [-6.211, -9.931, -5.831], [-3.106, -1.883, -5.824], [-4.659, -7.446, -4.931], [-4.659, -9.345, -4.931], [-7.765, -7.446, -4.931], [-7.765, -9.345, -4.931], [-1.553, -2.472, -4.931], [-1.553, -4.371, -4.931], [-4.659, -2.472, -4.931], [-4.659, -4.371, -4.931], [-1.553, -4.959, -3.138], [-7.765, -6.858, -3.138], [-4.659, -4.959, -3.138], [-4.659, -6.858, -3.138], [-7.765, -9.932, -3.138], [-4.659, -1.885, -3.138], [-4.659, -9.932, -3.138], [-1.553, -1.885, -3.138], [-3.106, -7.446, -2.242], [-3.106, -9.345, -2.242], [-6.212, -7.446, -2.242], [-6.212, -9.345, -2.242], [-6.212, -2.472, -2.242], [-6.212, -4.371, -2.242], [-3.106, -2.472, -2.242], [-3.106, -4.371, -2.242], [-6.212, -4.959, -0.448], [-6.212, -6.858, -0.448], [-3.106, -4.959, -0.448], [-3.106, -6.858, -0.448], [-6.212, -9.932, -0.448], [-3.106, -1.885, -0.448], [-3.106, -9.932, -0.448], [-6.212, -1.885, -0.448], [-7.765, -7.446, 0.448], [-7.765, -9.345, 0.448], [-4.659, -7.446, 0.448], [-4.659, -9.345, 0.448], [-4.659, -2.472, 0.448], [-4.659, -4.371, 0.448], [-1.553, -2.472, 0.448], [-1.553, -4.371, 0.448], [-4.659, -4.959, 2.242], [-4.659, -6.858, 2.242], [-1.553, -4.959, 2.242], [-7.765, -6.858, 2.242], [-4.659, -9.932, 2.242], [-1.553, -1.885, 2.242], [-7.765, -9.932, 2.242], [-4.659, -1.885, 2.242], [-6.212, -7.446, 3.138], [-6.212, -9.345, 3.138], [-3.106, -7.446, 3.138], [-3.106, -9.345, 3.138], [-3.106, -2.472, 3.138], [-3.106, -4.371, 3.138], [-6.212, -2.472, 3.138], [-6.212, -4.371, 3.138], [-3.106, -4.959, 4.931], [-3.106, -6.858, 4.931], [-6.212, -4.959, 4.931], [-6.212, -6.858, 4.931], [-3.106, -9.932, 4.931], [-6.212, -1.885, 4.931], [-6.212, -9.932, 4.931], [-3.106, -1.885, 4.931], [-4.656, -7.444, 5.844], [-4.658, -9.345, 5.827], [-7.767, -7.444, 5.844], [-7.766, -9.345, 5.828], [-1.553, -2.476, 5.835], [-1.552, -4.376, 5.839], [-4.659, -2.476, 5.836], [-4.66, -4.375, 5.839], [-7.761, -4.967, 7.645], [-4.663, -4.967, 7.645], [-1.549, 0.014, 7.622], [-4.664, 0.015, 7.623], [-4.662, -1.89, 7.631], [-1.55, -1.89, 7.63], [-7.772, -6.864, 7.647], [-4.652, -6.863, 7.646], [-6.212, -7.444, 8.547], [-3.106, -2.47, 8.529], [-3.106, -4.366, 8.531], [-6.212, -9.342, 8.498], [-6.212, -2.506, 8.531], [-3.107, -7.444, 8.582], [-6.212, -4.399, 8.559], [-3.107, -9.343, 8.52], [-3.106, -4.934, 10.326], [-3.105, 0.043, 10.285], [-6.212, -6.888, 10.35], [-6.214, -0.02, 10.295], [-6.213, -1.912, 10.316], [-6.213, -4.986, 10.402], [-3.105, -1.863, 10.333], [-3.108, -6.845, 10.408], [-4.648, -2.492, 11.222], [-1.564, -2.491, 11.231], [-4.701, -7.494, 11.329], [-7.725, -7.497, 11.32], [-4.656, -4.377, 11.294], [-1.556, -4.377, 11.293], [-4.656, -9.397, 11.231], [-7.77, -9.4, 11.226], [-3.097, -5.34, 13.223], [-3.103, -9.417, 13.241], [-3.106, -0.412, 13.264], [-6.206, -3.867, 13.517], [-6.166, -7.273, 15.247], [-3.15, -3.24, 16.334], [-6.239, -0.802, 16.585], [-3.155, -7.13, 18.853], [-6.237, -4.664, 18.359], [-3.123, 0.376, 18.819], [-6.231, -1.199, 20.3], [-6.269, -6.959, 21.576], [-3.122, -3.302, 20.164]]}}], "notes_on_the_results": {"notes": ["the relaxation of cell 1 stopped before it had settled, so those values aren't a fully relaxed interface's", "in cell 1 the thin contact has sheared, changed its structure or lost its order, as most atoms in its middle have left its crystal's sites, and the interface energy includes what that gained", "the learned potential has this contact's own cell up to 8% from r²SCAN's, so its choice of cells, and the strain energy that the interface energy rests on, are less sure"]}, "run_times": ["structure search with the learned potential PET-MAD (161 atoms): 765 s on 16 vCPUs (AMD EPYC).", "r²SCAN relaxation in our DFT code (161 atoms): 4,735 s on 16 vCPUs (Intel Xeon).", "r²SCAN single point in our DFT code (161 atoms): 3,102 s on 16 vCPUs (Intel Xeon)."]}